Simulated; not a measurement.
{"formula": "ZrSiO4", "space_group": "I4_1/amd", "property": "relaxed structure and ground state", "method": {"name": "LDA", "program": "dft", "in_general": "The crystal is relaxed with density functional theory in a plane-wave PAW code, using LDA, the local density approximation, with spin. DFT starts from a learned potential's guess (PET-MAD or PET-OMat) where that lies near the starting structure, and from the starting structure too where the guess goes far. A few collinear magnetic orders are tried wherever a moment survives, and the relaxation keeps the starting symmetry unless such an order lowers it. All this is at 0 K, for perfectly ordered crystals, without zero-point energy, spin–orbit coupling, a Hubbard U or long-range dispersion forces.", "caveats": ["Its PAW files were made for PBE, and in tests two programs' LDA formation energies typically differed by 0.01 eV per atom, and by 0.02 in oxides."]}, "structure": {"origin_choice": 2, "cell": {"a": 6.561, "c": 5.936}, "sites": [["Zr", "4a", 0, 0.75, 0.125], ["Si", "4b", 0, 0.25, 0.375], ["O", "16h", 0, 0.0654, 0.1941]], "relaxed_in": "LDA", "starting_structure": "a measured one from the Crystallography Open Database", "before_relaxation": {"space_group": "I4_1/amd", "origin_choice": 2, "cell": {"a": 6.614, "c": 5.985}, "sites": [["Zr", "4a", 0, 0.75, 0.125], ["Si", "4b", 0, 0.25, 0.375], ["O", "16h", 0, 0.0658, 0.1954]]}}, "values": {"volume_Å3_per_atom": 10.65, "density_g_per_cm3": 4.76, "formation_energy_eV_per_atom": -3.525, "band_gap_eV": 4.78, "least_direct_gap_eV": 5.06, "magnetic_order": "none"}, "measured": ["Measured at an unlisted temperature: a = 6.604 Å and c = 5.978 Å (Kolesov et al., European Journal of Mineralogy, 2001; COD 9005518). The relaxed volume is 2.0% smaller. In the measured cell, the relaxed fractional coordinates put every atom within 0.01 Å of its measured place.", "The calculation began from the structure of COD 9002555 (Finch et al., American Mineralogist 86, 681, 2001)."], "notes_on_the_results": {"notes": ["Relaxed ZrSiO₄: space group I4_1/amd, 12 atoms in the primitive cell, 10.65 Å³ per atom, 4.76 g/cm³", "Neighbours: Zr has 8 O (4 at 2.11 and 4 at 2.25 Å). Si has 4 O at 1.62 Å [SiO₄ tetrahedron, angles 97 to 116°]. O has 1 Si at 1.62 Å and 2 Zr at 2.11 and 2.25 Å. The shortest Zr–Si distance is 2.97 Å, Zr–Zr 3.60 Å and Si–Si 3.60 Å.", "Formation energy: −3.525 eV per atom, from ω-Zr (space group P6/mmm; LDA puts this form 15 meV per atom lower than hcp Zr), Si (space group Fd-3m) and O₂ molecules.", "Magnetism: no moments survive from a start with parallel spins.", "Band gap (LDA): 4.78 eV, indirect, from Γ to a point near k = (0.42, 0.39, 0.45). The least direct gap is 5.06 eV, at Γ. Here k is in the reciprocal axes of the conventional cell."]}, "run_times": {"this_calculation": ["LDA single point, 2 runs (12 atoms): 3 s (7×7×7 k-mesh) and 8 s (72 k-points, spin-polarised) on 4 vCPUs (Intel Xeon).", "LDA relaxation (12 atoms, 72 k-points, 7 steps): 7 s on 4 vCPUs (Intel Xeon).", "LDA single point with band energies, 3 runs (12 atoms, 4×4×4 k-mesh): from 2 s (bands at 27 k-points) to 4 s (bands at 60 k-points) on 4 vCPUs (Intel Xeon), summing to 9 s.", "Together these used 1.8 vCPU-minutes."]}}